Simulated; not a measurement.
{"formula": "AgAlSiSe4", "space_group": "I-4", "property": "point defect", "of": {"defect": "Se on Al's site"}, "method": {"name": "r²SCAN+rVV10 supercell at one k-point, searched from several starting structures in PBEsol, corrected for its size, and set against HSE06's band edges", "program": "VASP 6.6.1, with our DFT code for the band edges and the permittivity, and pydefect 0.10.1 for the correction", "known_error": "This sort of defect wasn't checked systematically, but donors' levels deeper than 0.1 eV were 0.4 eV from measured ones on average, and anion vacancies' 0.6 eV, and localised holes were up to 0.8 eV too deep; formation energies were 0.5 eV off for Schottky and Frenkel pairs, nearly all in halides, and a like calculation of neutral oxygen vacancies was 0.8 eV off."}, "notes": ["Charges from +3 to −3 were calculated, in a supercell of 56 atoms whose images lie 11.5 Å apart. There, at one mean-value k-point, away from Γ, VASP relaxed 20 defect structures with PBEsol, and then, with r²SCAN+rVV10, the best at each charge that the defect held. A relaxation stops, often at its first step in the second functional, once it is predicted to gain under 4 meV more in the first or 8 meV in the second, and that gain is counted. One that runs out of steps may have up to 50 meV left. The size correction (after Kumagai and Oba) uses a static permittivity of 8.5 to 8.7 by axis.", "The remaining notes are on the crystal's structure and ground state.", "r²SCAN+rVV10 puts Cu's and Ag's filled d levels too high, so such a compound's gap is typically 0.6 to 1.1 eV too narrow, and can close."], "caution": "Some of these results are doubtful; see the notes after them.", "values": {"host_band_gap_eV": 2.94, "stable_charges": [1, 0, -1, -3], "further_charges_may_be_stable": true, "transition_levels": [{"charges": "+1/0", "above_valence_band_eV": null, "below_conduction_band_eV": null}, {"charges": "0/-1", "above_valence_band_eV": 1.27, "below_conduction_band_eV": 1.67, "kind": "hole localised at the defect"}, {"charges": "-1/-3", "above_valence_band_eV": 2.37, "below_conduction_band_eV": 0.57}], "formation_energy_with_fermi_level_at_valence_band_top_eV": {"+1": 0.78, "0": 1.46, "-1": 2.72, "-2": 5.12, "-3": 7.45}, "formation_energy_with_fermi_level_in_mid_gap_eV": 1.25, "growth_for_these_energies": {"favours_the_defect": "most", "chemical_potentials_from_elements_at_0_K_eV": {"Se": 0.0, "Al": -2.6}, "in_equilibrium_with": ["elemental Se", "solid SiSe₂ (structure by analogy)", "solid AgSe₂ (structure by analogy)"]}, "opposite_growth": {"chemical_potentials_from_elements_at_0_K_eV": {"Se": -0.76, "Al": -1.34}, "in_equilibrium_with": ["elemental Ag", "solid Al₂Se₃ from the Materials Project", "solid AlSiSe₃ (structure by analogy)"], "adds_to_formation_energy_eV": 2.02}, "unpaired_electrons": {"+1": 0, "0": 1, "-1": 0, "-3": 0}, "capture_of_a_carrier": {"charge_before": 0, "captures": "electron", "zero_phonon_line_eV": 1.67, "relaxation_energy_eV": 0.37, "mean_phonon_energy_meV": 31, "huang_rhys_factor": 11.9, "classical_barrier_to_nonradiative_capture_eV": 1.16, "emission_peak_if_radiative_eV": 1.3, "emission_width_at_300_K_eV": 0.34}}, "structure": {"cell": {"a": 5.766, "c": 10.184}, "sites": [["Ag", "2a", 0, 0, 0], ["Al", "2c", 0, 0.5, 0.25], ["Si", "2b", 0, 0, 0.5], ["Se", "8g", 0.2166, 0.2304, 0.6354]], "relaxed_in": "r²SCAN+rVV10", "starting_structure": "a guess, made by putting other elements into a structure that a learned potential had relaxed, and scaling its cell"}, "ground_state": {"method": "r²SCAN+rVV10", "program": "our DFT code", "energy_above_hull_meV_per_atom": 0, "magnetic_order": "none"}, "notes_on_the_results": {"notes": ["Aligned by the mean electrostatic potential, HSE06's valence-band top lies 0.40 eV below r²SCAN+rVV10's, and its conduction-band bottom 0.19 eV above r²SCAN+rVV10's, whose gap is 2.34 eV with the supercell's settings. Unless it is said below, a deep level stays put while those edges move, so its depth changes by that edge's shift.", "The level (+1/0) isn't settled, since if the localised hole comes out too deep, it comes out too near the valence band. The crossing (+1/−1) doesn't depend on that, and lies 0.97 eV above the valence-band top. At the level (0/−1) the hole is localised on a pair of Se that were 3.45 Å apart. Its energy is taken from the orbital that it empties, in the distorted cell with that orbital filled, since r²SCAN would spread it out, and moves with the valence-band top from r²SCAN to HSE06. The level (−1/−3) takes more than one electron at once, but there the charge −2 lies 0.03 eV higher, so near that a negative U isn't shown.", "At a charge of +1, it has 4 Se at 2.53 to 2.67 Å, where Al had 4 Se at 2.41 Å. At a charge of −1, it has 3 Se at 2.49 to 2.76 Å, where Al had 4 Se at 2.41 Å (of which 1 Se is now 3.45 Å away), and lies 0.8 Å off the site. At a charge of −3, it has 1 Si at 2.36 Å, 2 Se at 2.51 to 2.87 Å and 1 Ag at 2.84 Å, where Al had 4 Se at 2.41 Å (of which 2 Se are now 3.30 to 3.34 Å away), and lies 1.4 Å off the site, and one Se atom has moved 1.0 Å away from the defect's site. At a charge of 0 the defect has the localised hole. It is shared by two Se, which close from 3.45 to 3.06 Å and hold 39% and 31% of its orbital.", "At a charge of 0 the defect can capture an electron from the conduction-band bottom, which frees 1.67 eV. The atoms then move, by 3.9 amu^½ Å in mass-weighted distance, and give 0.37 eV to phonons, so the emission peaks at 1.30 eV. Of that relaxation, 0.06 eV is the correction for the cell's size, mostly for the ions' polarisation beyond it. The motion and its forces are only those within the cell. By the forces that set off that motion, the phonons' mean energy is 31 meV, and so the Huang–Rhys factor is 12. That makes the band 0.25 eV wide at half its height in the cold, and 0.34 eV at 300 K. The two states' parabolas cross 1.2 eV up, which is the classical barrier to capture without light. Any error in HSE06's gap passes into these energies. Stiff modes rule the phonons' mean energy, so the Huang–Rhys factor is a lower bound. In our tests in GaN, this method's emission peaks were 0.15 to 0.9 eV too low.", "These numbers aren't settled, and are only for information. Counted from the valence-band top, the runs put the level (+1/0) at 0.68 eV.", "With the Fermi level less than 0.45 eV below the conduction-band bottom its energy is below zero, so it would form until it had pushed the Fermi level back.", "The size correction reaches 1.7 eV, so the energy at a charge of −3 is less sure. The charge 0 is stable by only 0.30 eV, which is within this method's error, so it may not be stable at all. Only the nearest neighbours are listed, so longer bonds may be left out. HSE06 often makes so wide a gap too narrow, by a few tenths of an eV or, in the widest, by over 2 eV, so levels may lie further from one edge or both than is given, and one just inside the true gap may be missed. The edges' error also passes into the formation energies of charged states, and of those with a shallow or localised carrier."]}, "run_times": {"this_property": ["Our DFT code, r²SCAN single point, 2 runs (7 atoms): 13 s (245 k-points) and 14 s (4×4×4 k-mesh) on 4 vCPUs (AMD EPYC).", "Our DFT code, r²SCAN single point with band energies, 2 runs (7 atoms, 4×4×4 k-mesh): 12 s (bands at 19 k-points) and 20 s (bands at 63 k-points) on 4 vCPUs (AMD EPYC).", "Our DFT code, HSE06 single point with band energies (7 atoms, 4×4×4 k-mesh, bands at 4 k-points): 25 s on 16 vCPUs (AMD EPYC).", "Our DFT code, r²SCAN single point with band energies (7 atoms, 5×5×5 k-mesh, bands at 4 k-points): 6 s on 4 vCPUs (AMD EPYC).", "Our DFT code, r²SCAN DFPT Γ-point phonons, permittivity and Born charges with their ground state (7 atoms, 5×5×5 k-mesh, further k-points of its own for the field's response): 29 s on 16 vCPUs (Intel Xeon).", "pydefect, finite-size charge corrections, 28 runs: 2 to 4 s each on 4 vCPUs (Intel Xeon), summing to 62 s.", "Its runs, timed or not, include those on the perfect crystal, and any on an element, but not those behind its hull of competing phases."]}}